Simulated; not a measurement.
{"formula": "BiSbTe3", "space_group": "R3m", "property": "point defect", "of": {"defect": "Te vacancy", "site": ["Te", "3a", 0, 0, 0.8181]}, "method": {"name": "DD-RSH-CAM supercell at one k-point, with the atoms held where r²SCAN+rVV10 left them after a search in PBEsol, and corrected for its size", "program": "VASP 6.6.1, with our DFT code for the band gap and the permittivities, and pydefect 0.10.1 for the correction", "known_error": "Seven anion vacancies' levels were 0.2 eV from measured ones on average."}, "notes": ["Those differ slightly, which adds to the error of any difference between the runs, and can by itself fail a check.", "VASP then ran DD-RSH-CAM on two of the defect's structures and on the perfect cell, with the atoms held. Those are the states that were stable in r²SCAN or might become so, and the hybrid hasn't tested any other charge. The valence-band top is the perfect cell's highest level, moved by r²SCAN's step from its k-point to the true top, and the gap of 0.5 eV is DD-RSH-CAM's by our DFT code. Spin–orbit coupling is left out, and may narrow that gap by up to about 1 eV. DD-RSH-CAM's share of exact exchange falls from 100% at short range to 3% at long range, which is the inverse of the crystal's electronic permittivity, and is half way between at 0.4 Å.", "The remaining notes are on the crystal's structure and ground state.", "Without spin–orbit coupling, the gap in r²SCAN+rVV10 of a compound of Pb, Bi or Po can be far wider than the real one, as it is in PbTe and Bi₂Te₃.", "With spin–orbit coupling a gap in r²SCAN+rVV10 is usually too narrow, so it needn't be nearer the real one than the gap without."], "caution": "Some of these results are doubtful; see the notes after them.", "structure": {"cell": {"a": 4.338, "c": 31.251}, "sites": [["Bi", "3a", 0, 0, 0], ["Sb", "3a", 0, 0, 0.2046], ["Te", "3a", 0, 0, 0.3893], ["Te", "3a", 0, 0, 0.6006], ["Te", "3a", 0, 0, 0.8181]], "relaxed_in": "r²SCAN+rVV10", "starting_structure": "a calculated one from the Materials Project"}, "values": {"host_band_gap_eV": 0.5, "stable_charges": null, "transition_levels": [{"charges": "+2/0", "above_valence_band_eV": null, "below_conduction_band_eV": null}]}, "ground_state": {"method": "r²SCAN+rVV10", "program": "our DFT code", "energy_above_hull_meV_per_atom": 2, "magnetic_order": "none"}, "notes_on_the_results": {"notes": ["Charges from +2 to 0 were calculated, in a supercell of 50 atoms whose images lie 11.5 Å apart. There, at one mean-value k-point, away from Γ, VASP relaxed nine defect structures with PBEsol, and then, with r²SCAN+rVV10, the best at each charge that the defect held. A relaxation stops, often at its first step in the second functional, once it is predicted to gain under 4 meV more in the first or 8 meV in the second, and that gain is counted. One that runs out of steps may have up to 50 meV left. The size correction (after Kumagai and Oba) uses a static permittivity of 23 to 150 by axis, from our DFT code's perturbation theory with r²SCAN. That functional gives this crystal a direct gap of only 0.51 eV, so the permittivity is a rough one, from a coarse k-mesh that avoids the points of high symmetry. Of three sites it is on the one that is lowest at a charge of +2, by 0.12 and 0.39 eV in PBEsol. Its other charges were started only there, and on another site its levels may differ.", "As the Fermi level rises through the gap, the defect's charge seems to go from +2 to 0. (+2/0) isn't settled: at a charge of +1, not every starting structure settled in the search for a distortion that traps its electron. Whatever that state's energy, the charges +2 and 0 cross 0.47 eV above the valence-band top and 0.03 eV below the conduction-band bottom. The charge of 0 may not be stable at all, since the state at a charge of +1 may lie lower. No negative state was found to be stable in the gap.", "Counting from the valence-band top, the study from r²SCAN+rVV10's energies, in HSE06's gap of 0.6 eV, has (+2/0) unsettled at 0.42 eV.", "At a charge of +2, its 3 nearest Sb (at first 3.01 Å away) move about 0.25 Å outwards. At a charge of 0, its 3 nearest Sb (at first 3.01 Å away) move by up to 0.2 Å outwards and 0.3 Å inwards.", "No run was made at a negative charge, since the search stops where PBEsol shows no level of the defect's own for more electrons, so such a state isn't ruled out. Not every starting structure settled in the search for a distortion that traps an electron at a charge of +2, so a lower state at a charge of +1 may have been missed.", "The study in r²SCAN has these doubts, which the hybrid hasn't tested. A separate search, for the crystal's doping limits, found this defect lower, with a formation energy at the valence-band top of 2.47 eV at a charge of −2, though perhaps on another site. So a stable charge or a level may be missing or wrong here."]}, "run_times": {"this_property": ["Our DFT code, r²SCAN DFPT permittivity and Born charges with their ground state (5 atoms, 338 k-points, further k-points of its own for the field's response): 64 s on 16 vCPUs (AMD EPYC).", "Our DFT code, RPA@r²SCAN dielectric matrix at one q-point with its ground state (5 atoms, 4 k-points, 708 empty bands, 150 eV screening cutoff): 9 s on 16 vCPUs (AMD EPYC).", "Our DFT code, DD-RSH-CAM single point (5 atoms, 100 k-points): 39 s on 16 vCPUs (AMD EPYC).", "Our DFT code, DD-RSH-CAM's screened stand-in single point with band energies (5 atoms, 100 k-points, bands at 9 k-points): 2.2 min on 16 vCPUs (AMD EPYC).", "Our DFT code, r²SCAN single point, 2 runs (5 atoms): 9 s (64 k-points) and 10 s (338 k-points) on 4 vCPUs.", "Our DFT code, r²SCAN single point with band energies, 4 runs (5 atoms): from 8 s (144 k-points, bands at 14 k-points) to 15 s (144 k-points, bands at 88 k-points) on 4 vCPUs, summing to 39 s.", "Our DFT code, HSE06 single point with band energies (5 atoms, 100 k-points, bands at 9 k-points): 97 s on 16 vCPUs (AMD EPYC).", "Our DFT code, r²SCAN DFPT permittivity and Born charges with their ground state (5 atoms, 50 k-points): 2.5 min on 4 vCPUs (AMD EPYC).", "Our DFT code, r²SCAN DFPT Γ-point phonons with their ground state (5 atoms, 50 k-points): 6.8 min on 4 vCPUs (Intel Xeon 6975P-C).", "pydefect, finite-size charge corrections, 8 runs: 2 to 3 s each on 4 vCPUs, summing to 18 s.", "Its runs, timed or not, include those on the perfect crystal, and the semilocal search for the defect's structures."]}}